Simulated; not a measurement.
{"formula": "Y8RhIn3", "space_group": "P6_3mc", "property": "electric field gradients and quadrupole couplings", "method": {"name": "r²SCAN", "program": "dft", "known_error": "In our tests on 74 crystals, 83 quadrupole couplings of various elements lay typically 10% from the measured ones, and within 25% four times in five, though small ones can be far off."}, "notes": ["The gradients are for atoms at rest. Vzz is the tensor's principal value of largest size. A coupling is the size of eQVzz/h, for the isotope's tabulated quadrupole moment Q (Stone, IAEA, INDC(NDS)-0833, 2021). A site's number counts its element's sites in the structure's order.", "Spin–orbit coupling is left out, which can move the gradients at and beside In. In our tests it moved some heavy elements' by next to nothing, and Bi's in Bi₂Se₃ by over half."], "caution": "Some of these results are doubtful; see the notes after them.", "values": {"sites": {"Y1": {"Vzz_1e21_V_per_m2": -5.52, "asymmetry": 0.0}, "Y2": {"Vzz_1e21_V_per_m2": -2.39, "asymmetry": 0.0}, "Y3": {"Vzz_1e21_V_per_m2": -5.82, "asymmetry": 0.6}, "Y4": {"Vzz_1e21_V_per_m2": -5.83, "asymmetry": 0.53}, "Rh": {"Vzz_1e21_V_per_m2": 3.17, "asymmetry": 0.0}, "In": {"Vzz_1e21_V_per_m2": 5.35, "asymmetry": 0.76, "Vzz_axis": "towards a neighbouring Y", "isotope": "115In", "quadrupole_coupling_size_MHz": 99.8, "highest_NQR_line_MHz": 15.8}}}, "structure": {"cell": {"a": 10.421, "c": 7.102}, "sites": [["Y", "2a", 0, 0, 0], ["Y", "2b", "1/3", "2/3", 0.1027], ["Y", "6c", 0.1757, 0.8243, 0.7783], ["Y", "6c", 0.4658, 0.5342, 0.4844], ["Rh", "2b", "1/3", "2/3", 0.7125], ["In", "6c", 0.1635, 0.8365, 0.2367]], "relaxed_in": "r²SCAN", "starting_structure": "a guess, made by putting other elements into another crystal's structure, and relaxing or resizing it with learned potentials"}, "ground_state": {"method": "r²SCAN", "program": "dft", "energy_above_hull_meV_per_atom": 0, "magnetic_order": "none"}, "notes_on_the_results": {"notes": ["By Löwdin's projections, In's p orbital along the axis of Vzz holds 0.89 electrons, and the two across it 0.96 each on average. These counts move charge from anions to cations, so they compare only between sites with like neighbours, and to about 0.03 electron. In our tests an imbalance of under 0.2 electron followed the gradient poorly.", "At Y1, Y2, Y3, Y4 and Rh, a coarser mesh of k-points may change the gradient by up to a quarter, or by 0.04 × 10²¹ V/m² where it is small.", "The remaining notes are on the crystal's structure and ground state.", "The ground state's bands, in r²SCAN, touch or overlap only slightly, and that functional can close a real gap."]}, "run_times": {"this_property": ["r²SCAN single point with electric field gradients, 2 runs (24 atoms): 36 s (175 k-points) and 93 s (324 k-points) on 16 vCPUs (Intel Xeon).", "r²SCAN single point (24 atoms, 175 k-points): 53 s on 16 vCPUs (Intel Xeon).", "Together these used 49 vCPU-minutes."]}}